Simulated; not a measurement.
{"material": "amorphous SiO₂/largely crystalline HfO₂ with an oxide layer of 75% Ra and 25% Ta", "family": "dipole layers between amorphous silica and largely crystalline hafnia", "design": {"dopant": "Ra", "codopant": "Ta", "share": 25}, "added_cations_1e14_per_cm2": {"Ra": 5.44, "Ta": 1.81}, "method": "Learned potentials made this structure. NEP89 quenched the two films, and PET-MAD relaxed them, and then, with every mass set to 25 u, melted the middle of the stack at 5000 K, held it at 3200 K for 4.5 ps, cooled it to 1400 K in 9 ps and then to 100 K, and relaxed it. r²SCAN at 500 eV (PAW, Γ point, dipole correction) then relaxed it for up to 12 steps, towards 0.12 eV/Å. Atoms tagged 0 stayed where the potentials put them, and those tagged 2 moved as one body. The undoped stacks' and crystalline oxides' values were calculated beforehand in the DFT code, with the same PAW files. A threshold shift is the vacuum step of a blank, which is the same stack with a layer of HfO₂, less this stack's.", "check_against_measurements": "This method missed its check: for six elements, differences between mean shifts were 0.32 V off, where 0.25 was allowed and predicting no change gives 0.44. That supports a large change's direction, and not its size. The other quantities are unchecked. No measured shift was compared for Ra.", "limits": "There is no silicon channel, gate metal or fixed charge, and the layer was put at the interface by hand. The potentials have no explicit long-range electrostatics. PET-MAD's energies favour large dipoles more than r²SCAN's do, so it probably exaggerates differences between layers. The slab's free faces can set its gap. The melt's height is fixed by an assumed volume for each oxide, which the added thickness mostly repeats.", "note": "This is one small glass. Its step scatters from glass to glass by 0.6 to 1.2 V, depending on the layer, so only the mean of many is a prediction. A state's shares are as the DFT code divides it among the atoms, and another division would give other shares.", "zero_of_the_shifts": "The blank only adds HfO₂ to HfO₂, which should shift nothing, yet its vacuum step lies 0.26 ± 0.05 V from that of the stack with no layer, for an unknown cause. So the zero of these shifts is unsure by about that much, and those from the blank were mostly more negative than the measured ones.", "threshold_shift_of_all_cells_V": {"mean": -0.951, "standard_error": 0.089, "cells": 128, "mean_from_the_stack_with_no_layer": -0.686}, "r2SCAN": {"vacuum_step_hafnia_less_silica_eV": -0.465, "slab_gap_eV": 3.828, "highest_filled_state_shares": {"O": 0.92, "Si": 0.0, "Hf": 0.04, "Ra": 0.04, "Ta": 0.0}, "lowest_empty_state_shares": {"O": 0.63, "Si": 0.05, "Hf": 0.04, "Ra": 0.24, "Ta": 0.04}, "threshold_shift_V": -0.637, "largest_force_left_eV_per_angstrom": 0.079, "dopants": {"Ra": {"effective_coordination_number": 5.25, "oxygen_bond_angstrom": 2.767, "share_of_its_oxygens_on_Si": 0.26, "share_of_its_oxygens_on_Hf": 0.57}, "Ta": {"effective_coordination_number": 4.33, "oxygen_bond_angstrom": 1.879, "share_of_its_oxygens_on_Si": 0.44, "share_of_its_oxygens_on_Hf": 0.11}}, "Si_O_Si_bridges": 45, "oxygens_on_one_Si": 6, "O_O_bonds": 0}, "structure_from_the_learned_potentials": {"cell_angstrom": [10.5, 10.5, 30.0], "elements": "O Si O Si O O Si Si O Si O Si O O O O Si O O O O Si Si O O O Si O O O O O Si O O O O Si O O O O Si O O Si Si Si O O O Si O O Si O O O O O O Si Si O O O O O Si Si Si Si O O O O O Hf O Hf O Hf O O O O Hf O O O Hf O O O Hf Hf O O O O O Hf O O O Hf O O O O O Hf Hf Hf Hf Hf Hf O O Hf O O O O Hf Hf O Hf O O Hf O Hf O O O O Hf Hf Hf O O O O O O Ra O O Ra O O Ta O Ra O O Ra Ra Ra Ta O O", "tags": "1100011110000011101010000110011010101000100101000000110010011111111111001212111211112212122112111112212212221221121221222122121222221111221212111111111111111111111", "positions_angstrom": [[0.449, 7.788, 13.09], [6.847, 2.233, 11.229], [5.775, 4.204, 5.559], [0.482, 7.724, 6.202], [7.397, 4.171, 7.569], [3.022, 3.447, 9.842], [5.451, 10.38, 10.749], [10.248, 9.228, 13.271], [6.713, 3.482, 12.239], [7.151, 4.893, 6.122], [1.87, 5.605, 8.437], [2.647, 4.184, 8.448], [4.549, 8.046, 6.46], [10.038, 4.964, 7.433], [7.0, 2.631, 9.675], [6.761, 5.498, 10.74], [6.143, 6.708, 9.901], [0.224, 9.252, 5.658], [7.433, 7.712, 9.81], [6.677, 8.81, 7.573], [5.539, 1.312, 11.462], [1.114, 0.074, 6.11], [10.056, 5.0, 5.802], [2.691, 8.866, 8.363], [0.391, 0.531, 7.478], [1.118, 5.409, 12.257], [1.606, 6.657, 13.193], [0.072, 7.45, 7.778], [1.223, 1.496, 5.329], [10.291, 5.842, 9.981], [8.978, 9.329, 17.182], [8.544, 4.627, 5.298], [2.808, 9.97, 9.58], [0.797, 4.043, 5.322], [5.438, 4.042, 17.096], [3.434, 2.932, 5.613], [6.859, 10.129, 9.977], [5.918, 7.465, 7.091], [4.088, 4.281, 7.712], [10.306, 6.548, 5.32], [4.928, 9.326, 11.926], [8.363, 1.619, 7.663], [0.286, 5.98, 8.458], [0.667, 3.374, 10.6], [2.669, 10.062, 6.164], [7.464, 4.951, 12.1], [9.507, 0.617, 8.286], [7.537, 9.067, 8.918], [5.611, 6.534, 8.383], [2.092, 7.518, 6.15], [8.942, 9.605, 8.391], [4.738, 3.371, 6.516], [8.093, 1.381, 11.819], [9.763, 1.051, 9.826], [7.131, 2.637, 8.053], [1.788, 3.089, 7.575], [9.079, 4.544, 11.839], [5.706, 2.26, 7.286], [6.842, 6.506, 6.154], [1.86, 6.28, 14.728], [4.37, 10.386, 9.558], [9.532, 0.798, 11.391], [3.835, 8.145, 11.521], [4.754, 7.156, 10.655], [3.098, 7.306, 12.72], [2.59, 8.969, 10.868], [2.63, 2.205, 12.079], [2.007, 0.893, 9.863], [2.023, 2.408, 10.577], [0.043, 4.767, 11.175], [1.808, 2.898, 5.938], [3.081, 8.616, 6.798], [5.531, 7.949, 20.961], [2.044, 8.986, 24.698], [9.002, 2.73, 20.745], [5.544, 8.984, 24.694], [0.238, 0.24, 19.132], [0.319, 6.837, 20.596], [7.248, 8.291, 19.098], [3.795, 2.587, 24.26], [2.197, 2.684, 20.46], [3.754, 1.43, 20.629], [5.288, 2.668, 20.098], [3.92, 8.199, 18.98], [3.797, 4.056, 22.869], [7.296, 4.055, 22.878], [5.735, 4.416, 19.019], [2.053, 6.543, 24.643], [2.082, 7.916, 20.691], [0.294, 4.059, 22.882], [7.293, 2.582, 24.265], [0.953, 2.909, 14.527], [7.145, 0.295, 18.997], [9.043, 6.542, 24.65], [3.797, 6.741, 20.562], [0.238, 1.636, 20.58], [2.001, 9.528, 17.199], [8.954, 0.224, 20.977], [2.036, 5.426, 21.025], [2.047, 3.735, 24.69], [7.298, 1.33, 22.679], [5.55, 9.329, 19.545], [3.802, 6.584, 22.684], [0.286, 1.333, 22.684], [9.081, 5.453, 20.932], [5.547, 5.173, 23.166], [0.292, 9.305, 22.884], [7.297, 6.583, 22.688], [0.227, 2.983, 18.99], [3.792, 9.304, 22.878], [9.042, 3.734, 24.698], [9.045, 4.231, 19.099], [1.973, 4.237, 19.156], [3.795, 7.835, 24.271], [2.068, 9.363, 19.192], [0.294, 7.838, 24.278], [9.044, 5.174, 23.174], [3.903, 0.267, 18.976], [5.545, 1.29, 24.63], [7.294, 7.835, 24.274], [3.793, 1.329, 22.678], [5.545, 0.221, 21.064], [7.296, 9.302, 22.88], [5.545, 6.54, 24.644], [9.015, 9.41, 19.375], [0.292, 2.586, 24.268], [7.38, 3.014, 18.85], [5.545, 10.418, 23.161], [0.296, 6.585, 22.692], [9.042, 8.986, 24.702], [2.042, 10.422, 23.167], [5.541, 3.732, 24.691], [7.337, 6.829, 20.604], [2.059, 0.157, 20.976], [0.414, 5.572, 18.97], [7.368, 5.614, 18.969], [2.042, 1.294, 24.635], [9.042, 10.422, 23.168], [7.287, 1.663, 20.492], [2.047, 5.175, 23.168], [3.799, 5.299, 19.079], [9.04, 1.291, 24.641], [2.435, 3.504, 17.37], [5.615, 5.43, 20.963], [3.053, 1.107, 14.739], [9.679, 9.73, 11.841], [5.601, 1.55, 17.092], [8.052, 1.161, 15.693], [7.372, 5.621, 13.516], [8.654, 3.661, 14.812], [9.068, 7.997, 20.84], [8.963, 9.039, 14.275], [1.633, 1.527, 13.566], [9.255, 4.527, 17.1], [3.519, 9.053, 15.314], [6.206, 9.49, 15.937], [0.837, 10.205, 14.004], [10.372, 6.838, 16.66], [3.605, 4.302, 15.266], [0.813, 1.442, 16.896], [7.989, 9.842, 15.724], [0.237, 8.223, 18.979], [0.104, 1.534, 12.309]]}, "structure_after_r2SCAN": {"cell_angstrom": [10.5, 10.5, 30.0], "elements": "O Si O Si O O Si Si O Si O Si O O O O Si O O O O Si Si O O O Si O O O O O Si O O O O Si O O O O Si O O Si Si Si O O O Si O O Si O O O O O O Si Si O O O O O Si Si Si Si O O O O O Hf O Hf O Hf O O O O Hf O O O Hf O O O Hf Hf O O O O O Hf O O O Hf O O O O O Hf Hf Hf Hf Hf Hf O O Hf O O O O Hf Hf O Hf O O Hf O Hf O O O O Hf Hf Hf O O O O O O Ra O O Ra O O Ta O Ra O O Ra Ra Ra Ta O O", "tags": "1100011110000011101010000110011010101000100101000000110010011111111111001212111211112212122112111112212212221221121221222122121222221111221212111111111111111111111", "positions_angstrom": [[0.477, 7.673, 12.907], [6.911, 2.224, 11.237], [5.775, 4.204, 5.559], [0.482, 7.724, 6.202], [7.397, 4.171, 7.569], [3.023, 3.436, 9.83], [5.472, 10.375, 10.767], [10.268, 9.089, 13.192], [6.782, 3.483, 12.223], [7.151, 4.893, 6.122], [1.87, 5.605, 8.437], [2.647, 4.184, 8.448], [4.549, 8.046, 6.46], [10.038, 4.964, 7.433], [7.01, 2.613, 9.668], [6.837, 5.473, 10.707], [6.184, 6.682, 9.898], [0.224, 9.252, 5.658], [7.46, 7.7, 9.78], [6.677, 8.81, 7.573], [5.611, 1.294, 11.498], [1.114, 0.074, 6.11], [10.056, 5.0, 5.802], [2.691, 8.866, 8.363], [0.391, 0.531, 7.478], [1.226, 5.337, 12.185], [1.664, 6.595, 13.13], [0.072, 7.45, 7.778], [1.223, 1.496, 5.329], [10.29, 5.827, 9.971], [8.973, 8.995, 17.152], [8.544, 4.627, 5.298], [2.831, 9.975, 9.583], [0.797, 4.043, 5.322], [5.488, 3.737, 17.01], [3.434, 2.932, 5.613], [6.869, 10.123, 9.972], [5.918, 7.465, 7.091], [4.088, 4.281, 7.712], [10.306, 6.548, 5.32], [4.947, 9.309, 11.917], [8.363, 1.619, 7.663], [0.286, 5.98, 8.458], [0.676, 3.354, 10.551], [2.669, 10.062, 6.164], [7.536, 4.957, 12.093], [9.507, 0.617, 8.286], [7.537, 9.067, 8.918], [5.611, 6.534, 8.383], [2.092, 7.518, 6.15], [8.942, 9.605, 8.391], [4.738, 3.371, 6.516], [8.174, 1.392, 11.819], [9.771, 1.038, 9.805], [7.131, 2.637, 8.053], [1.788, 3.089, 7.575], [9.139, 4.513, 11.843], [5.706, 2.26, 7.286], [6.842, 6.506, 6.154], [1.908, 6.254, 14.671], [4.394, 10.394, 9.567], [9.583, 0.744, 11.372], [3.87, 8.124, 11.503], [4.806, 7.136, 10.654], [3.135, 7.282, 12.683], [2.628, 8.954, 10.846], [2.693, 2.191, 12.082], [2.03, 0.89, 9.843], [2.035, 2.395, 10.607], [0.085, 4.742, 11.16], [1.808, 2.898, 5.938], [3.081, 8.616, 6.798], [5.527, 7.56, 20.927], [2.047, 8.59, 24.657], [8.995, 2.316, 20.716], [5.547, 8.588, 24.653], [0.254, -0.15, 19.097], [0.318, 6.432, 20.544], [7.242, 7.892, 19.066], [3.798, 2.191, 24.219], [2.183, 2.278, 20.484], [3.747, 1.02, 20.584], [5.229, 2.266, 19.981], [3.937, 7.786, 18.927], [3.8, 3.66, 22.828], [7.299, 3.659, 22.837], [5.733, 4.03, 18.938], [2.056, 6.147, 24.602], [2.088, 7.514, 20.623], [0.297, 3.663, 22.841], [7.297, 2.186, 24.224], [0.967, 2.672, 14.544], [7.148, -0.1, 18.957], [9.047, 6.146, 24.609], [3.798, 6.342, 20.506], [0.239, 1.24, 20.541], [1.918, 9.03, 17.154], [8.952, -0.176, 20.941], [2.044, 5.027, 21.004], [2.051, 3.339, 24.649], [7.301, 0.934, 22.638], [5.549, 8.924, 19.502], [3.806, 6.188, 22.643], [0.29, 0.937, 22.643], [9.091, 5.058, 20.895], [5.55, 4.778, 23.125], [0.295, 8.909, 22.843], [7.3, 6.187, 22.646], [0.221, 2.591, 18.978], [3.796, 8.908, 22.836], [9.045, 3.338, 24.657], [9.046, 3.848, 19.042], [1.971, 3.803, 19.152], [3.799, 7.44, 24.23], [2.058, 8.968, 19.132], [0.297, 7.442, 24.237], [9.047, 4.778, 23.133], [3.879, -0.149, 18.93], [5.548, 0.894, 24.589], [7.297, 7.439, 24.233], [3.796, 0.934, 22.637], [5.539, -0.171, 21.022], [7.299, 8.906, 22.839], [5.549, 6.144, 24.603], [9.01, 9.021, 19.348], [0.296, 2.19, 24.227], [7.37, 2.638, 18.844], [5.548, 10.022, 23.12], [0.299, 6.189, 22.651], [9.045, 8.59, 24.661], [2.046, 10.026, 23.126], [5.545, 3.336, 24.65], [7.333, 6.433, 20.563], [2.069, -0.253, 20.949], [0.456, 5.188, 18.922], [7.361, 5.23, 18.937], [2.046, 0.898, 24.594], [9.046, 10.026, 23.127], [7.278, 1.269, 20.432], [2.05, 4.779, 23.127], [3.785, 4.913, 19.026], [9.043, 0.896, 24.6], [2.507, 2.951, 17.46], [5.611, 5.033, 20.925], [3.154, 0.928, 14.672], [9.649, 9.669, 11.801], [5.446, 1.18, 17.061], [8.14, 0.883, 15.704], [7.432, 5.666, 13.478], [8.513, 3.455, 14.815], [9.052, 7.6, 20.814], [9.034, 8.843, 14.228], [1.719, 1.364, 13.542], [9.277, 4.134, 17.088], [3.542, 8.737, 15.275], [6.222, 9.227, 15.858], [0.882, 10.058, 13.908], [10.431, 6.62, 16.658], [3.451, 4.032, 15.378], [0.626, 1.081, 16.83], [8.013, 9.57, 15.69], [0.208, 7.834, 18.984], [0.258, 1.427, 12.182]]}, "run_times": ["melt and quench of 2 cells with the learned potential PET-MAD, 64 runs (163 atoms): 2,093 to 5,482 s each on 4 vCPUs (AMD EPYC, Intel Xeon).", "r²SCAN relaxation, 128 runs (163 atoms): 359 to 2,235 s each on 16 vCPUs (AMD EPYC, Intel Xeon).", "HSE06 single point, 4 runs (163 atoms): 521 to 1,198 s each on 16 vCPUs (AMD EPYC, Intel Xeon)."]}